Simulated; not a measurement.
{"material": "amorphous Si₀.₉Al₀.₁O₁.₉₅ on GaSb", "family": "amorphous insulators on silicon, germanium and other cubic channels", "design": {"channel": "GaSb", "host": "Si", "guest": "Al", "share": 0.1, "nitrogen": 0}, "what": "one cell of amorphous Si₀.₉Al₀.₁O₁.₉₅", "formula": "Al4O78Si36", "method": "Quenched from the melt with the learned potential PET-MAD, which also gave the vibrations, and relaxed with its cell in r²SCAN (our DFT code). The gap with vibrations is from one snapshot, so its difference from the gap at rest is noisy. A gap is at Γ. It passes over one filled level for every 20 anions, and up to as many empty ones that are spread over fewer than ten atoms. The optical permittivity is from r²SCAN in VASP.", "check_against_measurements": {"summary": "This method failed its check, against internal photoemission from one group on 12 channels and photoemission from seven groups on silicon. Between channels, a change in the insulator's conduction edge over the channel's valence edge was 0.68 eV off (root mean square), where 0.5 was allowed and predicting no change gives 0.70. A change of insulator was 0.69 eV off for electrons, against 0.64, and 0.87 for holes, against 0.92. Without silica, both were about twice as far off as predicting no change. Against internal photoemission, the conduction edges of insulators other than silica lay 0.5 eV too low on silicon, on average, and 0.5 eV too high on germanium. Barriers for holes were 0.7 eV too high on average, and Al₂O₃'s and HfO₂'s on silicon 0.9 to 2.3 eV too high. Nine of the alloy channels weren't compared, SiGe among them. The channel's gap, which the barrier for electrons subtracts, is unchecked, as are the density, the permittivity and the bonds.", "properties": {}}, "caveats": ["By our own rule, a cell is partly crystallised if its cations' strongest Bragg peak is over half a perfect crystal's. Glassy ones have 0.15 to 0.4 of it, and some lie between.", "The hybrid's gaps of these glasses can miss those of real films by about 2 eV either way. Silica's is 9.9 eV against a measured 8.9 (Afanas'ev and Stesmans, 2000)."], "quench_ps": 13.8, "partly_crystallised": false, "density_g_cm3": 2.254, "optical_permittivity_zz": 2.153, "gap_ev": {"r2scan": 5.466, "hse06": 6.598, "dielectric_dependent_pbe0": 9.6, "dielectric_dependent_pbe0_with_vibrations": 9.193}, "cations": {"Al": {"anions_around": 3.75, "median_bond_angstrom": 1.722}, "Si": {"anions_around": 4.0, "median_bond_angstrom": 1.621}}, "largest_force_left_ev_angstrom": 0.036, "structure_from_learned_potential": {"lattice_angstrom": [[12.012, 0.0, 0.0], [0.0, 12.012, 0.0], [0.0, 0.0, 12.012]], "sites_fractional": [["Si", 0.1718, 0.983, 0.3739], ["O", 0.6825, 0.7418, 0.7566], ["Si", 0.0012, 0.6047, 0.9839], ["O", 0.5071, 0.0587, 0.3982], ["O", 0.2799, 0.7654, 0.1807], ["O", 0.6605, 0.5686, 0.6123], ["O", 0.2598, 0.3948, 0.8756], ["Si", 0.1233, 0.3291, 0.1736], ["O", 0.5184, 0.2796, 0.7654], ["Al", 0.6368, 0.3911, 0.0381], ["O", 0.2717, 0.5652, 0.7127], ["O", 0.2433, 0.0674, 0.2952], ["O", 0.6123, 0.9449, 0.6996], ["O", 0.8535, 0.6536, 0.683], ["Si", 0.7693, 0.0609, 0.2459], ["O", 0.9382, 0.0992, 0.5124], ["O", 0.0778, 0.2585, 0.8787], ["O", 0.5296, 0.4856, 0.022], ["O", 0.2096, 0.7006, 0.555], ["O", 0.7726, 0.7131, 0.4117], ["O", 0.231, 0.8613, 0.3713], ["O", 0.1228, 0.5455, 0.9728], ["O", 0.9541, 0.7741, 0.3118], ["O", 0.8956, 0.5595, 0.3092], ["O", 0.8779, 0.349, 0.8843], ["Si", 0.0513, 0.8567, 0.9957], ["Si", 0.2011, 0.2802, 0.9208], ["O", 0.7721, 0.1109, 0.372], ["Si", 0.2453, 0.8623, 0.8387], ["Si", 0.9427, 0.5799, 0.6176], ["Si", 0.4795, 0.1842, 0.4376], ["O", 0.433, 0.4377, 0.2555], ["Si", 0.323, 0.0958, 0.8074], ["O", 0.4823, 0.873, 0.2817], ["O", 0.9613, 0.6338, 0.4949], ["O", 0.3306, 0.5586, 0.0247], ["Si", 0.5687, 0.9651, 0.3226], ["Si", 0.3444, 0.5043, 0.6153], ["O", 0.5447, 0.276, 0.3643], ["O", 0.6537, 0.1164, 0.8216], ["O", 0.1839, 0.7696, 0.76], ["Si", 0.2355, 0.6191, 0.4513], ["Si", 0.8682, 0.1804, 0.4356], ["O", 0.3741, 0.8275, 0.8495], ["Si", 0.8439, 0.327, 0.6358], ["O", 0.0317, 0.8716, 0.1279], ["O", 0.1977, 0.3507, 0.0528], ["O", 0.4344, 0.8783, 0.0552], ["Si", 0.4752, 0.8279, 0.9405], ["O", 0.3775, 0.379, 0.6364], ["Al", 0.4218, 0.8036, 0.1733], ["O", 0.6652, 0.9059, 0.3961], ["O", 0.1807, 0.8677, 0.9573], ["Al", 0.0416, 0.0382, 0.5824], ["Si", 0.6974, 0.8054, 0.476], ["Si", 0.4309, 0.2603, 0.6674], ["Si", 0.2432, 0.7475, 0.3037], ["Si", 0.1795, 0.6606, 0.6819], ["Si", 0.9495, 0.2499, 0.8311], ["O", 0.9418, 0.2348, 0.335], ["O", 0.5965, 0.3188, 0.1565], ["Si", 0.5744, 0.0084, 0.813], ["Si", 0.7282, 0.6191, 0.7191], ["Si", 0.2361, 0.4794, 0.9797], ["O", 0.3247, 0.1827, 0.7043], ["O", 0.3455, 0.2074, 0.422], ["O", 0.3448, 0.6624, 0.3692], ["O", 0.6415, 0.0253, 0.2229], ["O", 0.012, 0.734, 0.9608], ["O", 0.851, 0.9537, 0.2295], ["O", 0.4478, 0.0535, 0.8244], ["O", 0.9508, 0.5831, 0.1058], ["O", 0.4467, 0.5867, 0.5922], ["O", 0.5006, 0.2015, 0.5687], ["O", 0.1574, 0.0177, 0.5027], ["O", 0.9206, 0.5535, 0.893], ["O", 0.2001, 0.2802, 0.2685], ["O", 0.8688, 0.381, 0.1897], ["Si", 0.4966, 0.3183, 0.2427], ["O", 0.7684, 0.8514, 0.5814], ["O", 0.0616, 0.5954, 0.6809], ["Si", 0.6448, 0.2519, 0.8059], ["Si", 0.4638, 0.5946, 0.0414], ["O", 0.5797, 0.9054, 0.9019], ["O", 0.8187, 0.1604, 0.1658], ["O", 0.9005, 0.1267, 0.8534], ["O", 0.2432, 0.9891, 0.7875], ["O", 0.7304, 0.5199, 0.8101], ["O", 0.6588, 0.3071, 0.9235], ["O", 0.4711, 0.6531, 0.1706], ["O", 0.2658, 0.4994, 0.5004], ["O", 0.8907, 0.4543, 0.619], ["O", 0.7573, 0.4732, 0.0241], ["O", 0.8152, 0.9263, 0.7829], ["O", 0.9786, 0.9448, 0.9271], ["O", 0.8195, 0.2792, 0.5129], ["Si", 0.5635, 0.6143, 0.5292], ["Si", 0.9687, 0.8914, 0.246], ["O", 0.7341, 0.2985, 0.7111], ["O", 0.3991, 0.222, 0.2125], ["O", 0.1517, 0.6548, 0.3491], ["O", 0.0489, 0.971, 0.319], ["Si", 0.7212, 0.8639, 0.7076], ["O", 0.5836, 0.7479, 0.5207], ["Si", 0.8147, 0.4694, 0.9055], ["Si", 0.9078, 0.2528, 0.2051], ["Si", 0.9426, 0.4932, 0.2043], ["Al", 0.4595, 0.5712, 0.3007], ["O", 0.0127, 0.9967, 0.7137], ["O", 0.9506, 0.2656, 0.6964], ["O", 0.026, 0.2441, 0.1355], ["O", 0.2759, 0.1705, 0.9144], ["Si", 0.8973, 0.6727, 0.3817], ["O", 0.5573, 0.5667, 0.4049], ["O", 0.5015, 0.6953, 0.9599], ["Si", 0.9248, 0.9981, 0.8159], ["Si", 0.2976, 0.1914, 0.297], ["O", 0.0724, 0.4463, 0.213]]}, "structure_after_r2scan": {"lattice_angstrom": [[12.082, -0.182, 0.201], [-0.182, 11.769, -0.078], [0.201, -0.078, 12.272]], "sites_fractional": [["Si", 0.1691, 0.9841, 0.3706], ["O", 0.6781, 0.7406, 0.7522], ["Si", 0.0042, 0.6045, 0.9843], ["O", 0.5013, 0.0576, 0.3994], ["O", 0.2765, 0.755, 0.1869], ["O", 0.6567, 0.5613, 0.6147], ["O", 0.2614, 0.399, 0.8755], ["Si", 0.1259, 0.3257, 0.1724], ["O", 0.5221, 0.2789, 0.7572], ["Al", 0.6387, 0.3948, 0.0357], ["O", 0.2624, 0.5608, 0.7124], ["O", 0.2484, 0.066, 0.2938], ["O", 0.6093, 0.9445, 0.7059], ["O", 0.85, 0.6596, 0.6743], ["Si", 0.7679, 0.0531, 0.2531], ["O", 0.9354, 0.0928, 0.508], ["O", 0.0756, 0.2643, 0.8713], ["O", 0.5313, 0.4868, 0.0279], ["O", 0.218, 0.7012, 0.5591], ["O", 0.7795, 0.7211, 0.4113], ["O", 0.2196, 0.8576, 0.37], ["O", 0.1278, 0.5527, 0.9698], ["O", 0.9659, 0.7723, 0.3055], ["O", 0.8983, 0.5584, 0.3082], ["O", 0.8744, 0.3487, 0.8791], ["Si", 0.0469, 0.8651, 0.9938], ["Si", 0.197, 0.2821, 0.9153], ["O", 0.7693, 0.107, 0.3759], ["Si", 0.2444, 0.8601, 0.843], ["Si", 0.9412, 0.5862, 0.6107], ["Si", 0.4784, 0.1882, 0.4322], ["O", 0.4411, 0.4372, 0.2574], ["Si", 0.3237, 0.0945, 0.8059], ["O", 0.4763, 0.8674, 0.2864], ["O", 0.9612, 0.6404, 0.4904], ["O", 0.331, 0.5543, 0.0344], ["Si", 0.5638, 0.961, 0.3279], ["Si", 0.3418, 0.5029, 0.619], ["O", 0.5511, 0.2756, 0.357], ["O", 0.6527, 0.1195, 0.8243], ["O", 0.1828, 0.7655, 0.7661], ["Si", 0.2422, 0.6155, 0.4576], ["Si", 0.8679, 0.1759, 0.4362], ["O", 0.3697, 0.8238, 0.8606], ["Si", 0.8468, 0.3267, 0.6342], ["O", 0.025, 0.8883, 0.1224], ["O", 0.1919, 0.3506, 0.0477], ["O", 0.4277, 0.8807, 0.0625], ["Si", 0.4683, 0.8293, 0.9486], ["O", 0.3773, 0.3785, 0.6423], ["Al", 0.4169, 0.8025, 0.177], ["O", 0.6569, 0.9035, 0.3996], ["O", 0.1774, 0.8752, 0.9585], ["Al", 0.0376, 0.0389, 0.5774], ["Si", 0.6997, 0.809, 0.4779], ["Si", 0.4344, 0.2605, 0.6642], ["Si", 0.2402, 0.7396, 0.3089], ["Si", 0.178, 0.6601, 0.6818], ["Si", 0.9491, 0.2528, 0.8246], ["O", 0.9413, 0.2338, 0.3359], ["O", 0.6049, 0.3203, 0.153], ["Si", 0.5708, 0.0096, 0.8178], ["Si", 0.7266, 0.6177, 0.7157], ["Si", 0.2356, 0.4817, 0.9806], ["O", 0.3303, 0.1768, 0.7021], ["O", 0.3474, 0.2155, 0.4143], ["O", 0.3473, 0.6637, 0.3723], ["O", 0.6408, 0.0186, 0.229], ["O", 0.0086, 0.7373, 0.9675], ["O", 0.8474, 0.9443, 0.2409], ["O", 0.4457, 0.0554, 0.8294], ["O", 0.9565, 0.5766, 0.1048], ["O", 0.4448, 0.5897, 0.5985], ["O", 0.4993, 0.2089, 0.5596], ["O", 0.1532, 0.0217, 0.4967], ["O", 0.9276, 0.5542, 0.8916], ["O", 0.2085, 0.281, 0.2582], ["O", 0.872, 0.3754, 0.1886], ["Si", 0.505, 0.3181, 0.2398], ["O", 0.7665, 0.8621, 0.5804], ["O", 0.0568, 0.6006, 0.6731], ["Si", 0.6441, 0.2556, 0.8029], ["Si", 0.463, 0.5939, 0.0495], ["O", 0.5734, 0.9087, 0.9069], ["O", 0.821, 0.1512, 0.172], ["O", 0.8996, 0.127, 0.8481], ["O", 0.246, 0.9835, 0.7842], ["O", 0.7368, 0.5225, 0.8082], ["O", 0.6522, 0.3174, 0.9163], ["O", 0.4707, 0.6537, 0.1759], ["O", 0.2702, 0.4944, 0.5049], ["O", 0.891, 0.4569, 0.6135], ["O", 0.7605, 0.4779, 0.0199], ["O", 0.8132, 0.9245, 0.7814], ["O", 0.9783, 0.9456, 0.9182], ["O", 0.8223, 0.2753, 0.5152], ["Si", 0.5635, 0.6107, 0.5349], ["Si", 0.97, 0.8946, 0.2442], ["O", 0.7368, 0.2992, 0.71], ["O", 0.4078, 0.2187, 0.2095], ["O", 0.1556, 0.6401, 0.3609], ["O", 0.049, 0.978, 0.3149], ["Si", 0.7184, 0.8661, 0.7062], ["O", 0.5897, 0.7458, 0.5289], ["Si", 0.8166, 0.4724, 0.9015], ["Si", 0.9102, 0.2469, 0.2088], ["Si", 0.9472, 0.4904, 0.2045], ["Al", 0.4633, 0.5733, 0.3057], ["O", 0.0113, 0.9978, 0.7072], ["O", 0.9523, 0.2689, 0.6925], ["O", 0.0291, 0.235, 0.1404], ["O", 0.2688, 0.1707, 0.908], ["Si", 0.9015, 0.6751, 0.3793], ["O", 0.554, 0.5659, 0.4113], ["O", 0.4976, 0.6966, 0.9677], ["Si", 0.9248, 0.9967, 0.811], ["Si", 0.3029, 0.1934, 0.2922], ["O", 0.0752, 0.4442, 0.2136]]}, "run_times": ["r²SCAN and HSE06 on the channel's crystal in our DFT code (8 atoms): 64 s on 16 vCPUs (AMD EPYC).", "melt, quench and vibrations of the glass with PET-MAD, 6 runs (118 atoms): 2,426 to 2,746 s each on 4 vCPUs (AMD EPYC).", "r²SCAN relaxation of the glass in our DFT code, 6 runs (118 atoms): 82 to 181 s each on 16 vCPUs (AMD EPYC, Intel Xeon).", "levels of the glass in our DFT code, once with HSE06 and twice with dielectric-dependent PBE0, 6 runs (118 atoms): 219 to 574 s each on 16 vCPUs (AMD EPYC, Intel Xeon).", "melt and quench of the insulator on the channel with PET-MAD, 10 runs (277 atoms): 656 to 2,499 s each on 16 vCPUs (AMD EPYC, Intel Xeon).", "r²SCAN relaxation of the stack in our DFT code, 10 runs (277 atoms): 519 to 1,023 s each on 16 vCPUs (Intel Xeon)."]}